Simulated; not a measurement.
{"formula": "RhPd3Sn4", "space_group": "Pm", "property": "Mössbauer parameters", "of": {"nucleus": "119Sn"}, "method": {"name": "r²SCAN", "program": "dft", "known_error": "In our tests its isomer shifts missed 27 measured ones by 0.12 mm/s on average, and its splittings were typically a quarter off, and too large for tin(II)."}, "notes": ["The parameters are for atoms at rest. Velocities are for the γ ray of 23.87 keV. The splitting has the sign of eQVzz, for the excited level's tabulated quadrupole moment Q of −132 mb (Stone, IAEA, INDC(NDS)-0833, 2021). A site's number counts its element's sites in the structure's order.", "The isomer shift is against CaSnO₃ or SnO₂, from the density at the nucleus by a straight line that is fitted to the measured shifts of 27 sites. How well it ranks similar crystals hasn't been tested.", "Spin–orbit coupling is left out, which can move the gradients at and beside Sn. In our tests it moved some heavy elements' by next to nothing, and Bi's in Bi₂Se₃ by over half."], "values": {"sites": {"Sn1": {"isomer_shift_mm_per_s": 1.91, "quadrupole_splitting_mm_per_s": 1.0, "Vzz_1e21_V_per_m2": -11.9, "asymmetry": 0.27, "Vzz_axis": "towards a neighbouring Rh"}, "Sn2": {"isomer_shift_mm_per_s": 1.85, "quadrupole_splitting_mm_per_s": 0.55, "Vzz_1e21_V_per_m2": -6.53, "asymmetry": 0.31, "Vzz_axis": "towards a neighbouring Pd"}, "Sn3": {"isomer_shift_mm_per_s": 1.81, "quadrupole_splitting_mm_per_s": -0.95, "Vzz_1e21_V_per_m2": 10.7, "asymmetry": 0.65, "Vzz_axis": "at 86° to its shortest bond (to Rh)"}, "Sn4": {"isomer_shift_mm_per_s": 1.89, "quadrupole_splitting_mm_per_s": -0.65, "Vzz_1e21_V_per_m2": 7.28, "asymmetry": 0.69, "Vzz_axis": "towards a neighbouring Pd"}}, "mean_isomer_shift_mm_per_s": 1.87}, "structure": {"cell": {"a": 6.115, "b": 3.832, "c": 6.537, "beta": 90.09}, "sites": [["Rh", "1a", 0, 0, 0], ["Pd", "1a", 0.4963, 0, 0.1167], ["Pd", "1b", 0.0137, 0.5, 0.6149], ["Pd", "1b", 0.5125, 0.5, 0.5003], ["Sn", "1a", 0.3115, 0, 0.7253], ["Sn", "1a", 0.8169, 0, 0.3884], ["Sn", "1b", 0.1936, 0.5, 0.2172], ["Sn", "1b", 0.7081, 0.5, 0.8991]], "relaxed_in": "r²SCAN", "starting_structure": "a guess, made by putting other elements into another crystal's structure, and relaxing or resizing it with learned potentials"}, "ground_state": {"method": "r²SCAN", "program": "dft", "energy_above_hull_meV_per_atom": 0, "magnetic_order": "none"}, "notes_on_the_results": {"notes": ["By Löwdin's projections, Sn1's valence shell holds 1.45 s and 2.57 p electrons, of which the p orbital along the axis of Vzz holds 0.92 electrons, and the two across it 0.83 each on average; Sn3's valence shell holds 1.41 s and 2.58 p electrons, of which the p orbital along the axis of Vzz holds 0.81 electrons, and the two across it 0.89 each on average; Sn4's valence shell holds 1.44 s and 2.56 p electrons, of which the p orbital along the axis of Vzz holds 0.81 electrons, and the two across it 0.88 each on average. These counts move charge from anions to cations, so they compare only between sites with like neighbours, and to about 0.03 electron. In our tests an imbalance of under 0.2 electron followed the gradient poorly. In a few test crystals an s electron was worth about +3.6 mm/s of shift, and a p electron −0.4."]}, "run_times": {"this_property": ["r²SCAN single point with electric field gradients, 2 runs (8 atoms): 31 s (1,176 k-points) and 65 s (2,592 k-points) on 16 vCPUs (AMD EPYC).", "r²SCAN single point (8 atoms, 560 k-points): 27 s on 16 vCPUs (AMD EPYC).", "Together these used 33 vCPU-minutes."]}}